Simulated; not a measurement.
{"formula": "Li6Ni2O7", "space_group": "P-1", "property": "relaxed structure and formation energy", "method": {"name": "r²SCAN+U (U = 2.4 eV on Ni)", "program": "dft", "known_error": "On oxides and halides with a U in our tests, it missed measured formation enthalpies by 0.03 eV per atom and volumes by 1% on average. Its competing phases and elements may have used any of our builds. Put on one zero, their energies agreed within 0.13 meV per atom in nine of ten, but about one magnetic run in fifty ended in another state."}, "notes": ["A learned potential took the relaxation's first steps, and DFT finished it. No distortion of lower symmetry was looked for, except any that an order of spins or orbitals brings, so the crystal may be unstable against one.", "The hull is built from a list of measured and predicted phases of these elements, in the same method. Most of those were relaxed by a learned potential and then loosely by DFT, which in a few left the potential's cell as it was.", "The energies of the metals with a U, and of O₂, F₂ and Cl₂, each have a shift that is fitted to measured formation enthalpies.", "A label such as Li1 counts that element's sites, in the structure's order.", "The formation energy is relative to bcc Li, Ni's fitted energy and O₂'s fitted energy.", "Our list of phases has no other structure of this formula, so none was compared.", "In a compound of low-spin Fe, Co or Ni without moments, the gap in r²SCAN+U can be too wide as well as too narrow."], "structure": {"cell": {"a": 4.831, "b": 4.911, "c": 5.625, "alpha": 87.87, "beta": 73.49, "gamma": 78.82}, "sites": [["Li", "2i", 0.2711, 0.58, 0.4413], ["Li", "2i", 0.2695, 0.1329, 0.1693], ["Li", "2i", 0.2804, 0.1345, 0.7026], ["Ni", "2i", 0.2465, 0.6292, 0.9352], ["O", "1a", 0, 0, 0], ["O", "2i", 0.0043, 0.5072, 0.7732], ["O", "2i", 0.4644, 0.7618, 0.6446], ["O", "2i", 0.4879, 0.7121, 0.1172]], "relaxed_in": "r²SCAN+U (U = 2.4 eV on Ni)", "before_relaxation": {"source": "a calculated one from the Open Quantum Materials Database", "space_group": "P-1", "cell": {"a": 4.839, "b": 4.925, "c": 5.595, "alpha": 88.35, "beta": 73.25, "gamma": 79.41}, "sites": [["Li", "2i", 0.2645, 0.5831, 0.4403], ["Li", "2i", 0.2693, 0.1318, 0.1687], ["Li", "2i", 0.2807, 0.1386, 0.6992], ["Ni", "2i", 0.2461, 0.6288, 0.9348], ["O", "1a", 0, 0, 0], ["O", "2i", 0.004, 0.505, 0.7707], ["O", "2i", 0.4659, 0.7627, 0.6417], ["O", "2i", 0.4792, 0.7187, 0.1207]]}}, "values": {"formation_energy_eV_per_atom": -1.63, "energy_above_hull_meV_per_atom": 60, "band_gap_eV": 0.93, "gap_is_direct": false, "least_direct_gap_eV": 1.06, "density_g_per_cm3": 3.59, "volume_Å3_per_atom": 8.37, "magnetic_order": "none", "dimensions_of_bonding": 3, "is_polar": false, "nearest_neighbours_Å": {"Ni–O": 1.85, "Li–O": 1.87}, "neighbours": {"Li1, Li2 and Li3": "5 O at 1.87 to 2.14 Å [LiO₅ square pyramid]", "Ni": "6 O at 1.85 to 1.96 Å [NiO₆ octahedron, angles 83 to 93°]", "O1": "2 Ni at 1.96 Å and 4 Li (2 at 2.01 and 2 at 2.03 Å)", "O2 and O4": "2 Ni at 1.86 to 1.93 Å and 4 Li at 1.93 to 2.14 Å", "O3": "1 Ni at 1.85 Å and 5 Li at 1.87 to 2.10 Å"}, "shortest_distances_of_other_pairs_Å": {"Li–Li": 2.46, "Li–Ni": 2.72, "Ni–Ni": 2.81}, "lowest_mixture_of_other_formulas": [{"formula": "Li2NiO3", "space_group": "C2/m", "share_of_atoms": 0.8, "formation_energy_eV_per_atom": -1.604, "structure_is_from": "the Materials Project"}, {"formula": "Li2O", "space_group": "Fm-3m", "share_of_atoms": 0.2, "formation_energy_eV_per_atom": -2.031, "structure_is_from": "the Materials Project"}], "energy_above_that_mixture_meV_per_atom": 60}, "notes_on_the_results": {"notes": ["Through their 5 O, Li1 and Li3 each share edges with 5 Li and 3 Ni, and corners with 7 Li (Li–O–Li 94 to 180°) and 2 Ni. Through its 5 O, Li2 shares edges with 4 Li and 4 Ni, and corners with 8 Li (Li–O–Li 94 to 180°) and 1 Ni. Through its 6 O, Ni shares edges with 10 Li and 2 Ni, and corners with 5 Li and 1 Ni (Ni–O–Ni 180°).", "The relaxed crystal is itself among the listed phases, one from OQMD.", "No lower state came from starting with parallel spins.", "Occupations of the d shells' natural orbitals, out of 1 for each spin, with U = 2.4 eV on Ni: Ni, 1.00 × 3, 0.54, 0.52 in both spins.", "The band gap is indirect, from a point near k = (0.12, −0.36, 0.48) to Γ. The least direct gap lies at Γ. Here k is in the reciprocal axes of the conventional cell."]}, "run_times": {"relaxation_and_ground_state": ["The learned potential PET-OMat, first guess at the structure, which DFT may not use (15 atoms): 11 s on 4 vCPUs (AMD EPYC).", "r²SCAN+U single point, 8 runs (15 atoms): from 12 s (144 k-points, light settings) to 39 s (72 k-points, spin-polarised) on 4 vCPUs (Intel Xeon), summing to 3.4 min.", "r²SCAN+U single point, 3 runs (15 atoms): from 12 s (144 k-points, spin-polarised, light settings) to 23 s (384 k-points) on 16 vCPUs (Intel Xeon), summing to 52 s.", "r²SCAN+U relaxation (15 atoms, 144 k-points, 6 steps): 13 s on 16 vCPUs (Intel Xeon).", "r²SCAN+U search for the lowest filling of the orbitals (15 atoms, 18 k-points, spin-polarised, light settings): 60 s on 4 vCPUs (Intel Xeon).", "r²SCAN+U single point with band energies, 2 runs (15 atoms, 320 k-points): 16 s (bands at 37 k-points) and 32 s (bands at 558 k-points) on 16 vCPUs (Intel Xeon).", "Together these used 49 vCPU-minutes."]}}